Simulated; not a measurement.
{"formula": "Gd2TiO5", "space_group": "Pnma", "property": "core-level shift in X-ray photoemission", "of": {"line": "Ti 2p", "reference": "titanium, in space group 194"}, "method": {"name": "r²SCAN without spin–orbit coupling, with a core electron taken out of one atom in a supercell of 96 atoms, and the valence electrons relaxed (ΔSCF). Our own script subtracts the reference crystal's result", "program": "VASP 6.6.1, with our DFT code and pydefect 0.10.1 for a charged supercell's images", "known_error": "Our only tests on magnets were ten lines of Fe, Co, Ni, NiO, Co₃Sn₂S₂, CuBi₂O₄ and VN (to which r²SCAN gives moments), of which divalent Cu's lay 1.5 eV below the measured one, and the others from 0.7 below to 0.4 above, while in ionic oxides without moments most lines were about 1 eV too high."}, "notes": ["The hole leaves the supercell charged. The screening part includes a correction of +0.39 eV for its periodic images, with the electrons' permittivity of 4.7 to 4.9 that our DFT code gives in PBEsol.", "Counted from the valence band's top, as the known error's measurements of such crystals are too, a shift tells as much of that top as of the atom's charge. Counted from the Fermi level, as most spectra are, the line would lie higher by up to that top's real distance from the conduction band. The top is r²SCAN's, whose error differs between kinds of state, so a small shift between two crystals with unlike tops may be the functional's.", "The f states of Gd are treated as ordinary bands, without spin–orbit coupling or a correction for their correlation. If they lie at the valence band's top, the energy, which is counted from there, is less sure than usual.", "A positive shift is a higher binding energy than the reference's. The initial-state part is from the level's depth in the ground state, and the screening part is positive where the hole is screened less well than in the reference. Satellites, vibrations and surfaces are left out.", "The level's depth is from the crystal's own cell, and the screening part from two runs of the supercell with the same settings, with the hole and without. There the hole's atom is a species of its own, and the others may have softer PAW files.", "The reference was calculated at its measured structure.", "The remaining notes are on the crystal's structure and ground state.", "In a wide-gap oxide of Ti, V, Nb, Ta, Mo or W, the gap in r²SCAN is typically 0 to 15% below the measured edge of absorption, by our tests.", "r²SCAN can choose the wrong magnetic order, or give one to a crystal that really has none."], "caution": "The crystal's structure or ground state is in some doubt; see the notes after the results.", "values": {"binding_energy_from_the_valence_band_top_eV": 454.95, "binding_energy_shift_eV": 1.15, "initial_state_part_eV": -0.91, "screening_part_eV": 2.06, "counted_from": "the valence band's top", "reference_counted_from": "the Fermi level"}, "structure": {"cell": {"a": 10.486, "b": 3.744, "c": 11.336}, "sites": [["Gd", "4c", 0.1117, 0.25, 0.2222], ["Gd", "4c", 0.1368, 0.25, 0.5562], ["Ti", "4c", 0.177, 0.25, 0.8792], ["O", "4c", 0.0122, 0.25, 0.8447], ["O", "4c", 0.224, 0.25, 0.0405], ["O", "4c", 0.2601, 0.25, 0.73], ["O", "4c", 0.2651, 0.25, 0.3819], ["O", "4c", 0.4932, 0.25, 0.1046]], "relaxed_in": "r²SCAN", "starting_structure": "a calculated one from the Materials Project"}, "ground_state": {"method": "r²SCAN", "program": "our DFT code", "energy_above_hull_meV_per_atom": 0, "magnetic_order": "antiferromagnetic", "kind_of_order_is_decided_in_this_method": false}, "notes_on_the_results": {"notes": ["The spins were started in the crystal's antiferromagnetic order. The reference, titanium, is calculated with no moments allowed, so any shift includes what the moments themselves do.", "The remaining notes are on the crystal's structure and ground state.", "Learned potentials relaxed some other structures of this formula and put them higher, and DFT didn't calculate them, so one may still be lower.", "The magnetic order is undecided, since the lowest states are too close to rank with confidence.", "The gap depends on the order: in r²SCAN and on the same k-points, another state, with a net moment of 3.5 μB per formula unit, has a gap that is 0.05 eV narrower."]}, "run_times": {"this_property": ["Our DFT code, PBEsol DFPT permittivity and Born charges with their ground state (32 atoms, 24 k-points, 128-point k-mesh for the field's response in a reduced basis, spin-polarised): 8.6 min on 16 vCPUs (AMD EPYC).", "pydefect, image-charge correction: 2 s on 4 vCPUs (AMD EPYC).", "Its runs, timed or not, include those on its reference."]}}